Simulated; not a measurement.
{"formula": "V2(PO4)(P2O7)", "space_group": "P-1", "property": "magnetic ordering temperature, exchange couplings and magnons", "method": {"name": "r²SCAN+U (U = 1 eV on V) fit to collinear orders' energies, with a classical Monte Carlo", "program": "The DFT code and UppASD 6.0.2", "known_error": "On oxides and fluorides with a U it was mostly too low, and came within a quarter of the measured ordering temperature for 7 of 9 in our first test but only 1 of 11 in a second, where it gave 0.1 to 2 times the measured one, and it was far too high for a ferromagnetic iodide."}, "notes": ["These values belong to the calculated collinear order, which may well not be the real one, and another order would have others.", "The couplings are from the energies of collinear orders, with the relaxed crystal held. 26 runs were made, in cells of up to 64 atoms. The k-meshes have 24 to 48 points.", "The model leaves out anisotropy, which can hold a collinear order against a small gain.", "The Curie–Weiss temperature is much rougher than an ordering temperature, and can have the wrong sign where couplings compete.", "A coupling's neighbours are the number of such pairs that an atom of its first site has, on average.", "With a U the couplings and magnons may still be too strong. Classical spins order too low, which can hide that in the temperature.", "An element's sites are numbered as they come in the structure.", "The remaining notes are on the crystal's structure and ground state.", "In our tests on oxides, the gap in r²SCAN with a U missed measured ones by 0.5 eV on average, and was about as often too wide as too narrow.", "r²SCAN+U can choose the wrong magnetic order, or give one to a crystal that really has none.", "With a U, an order of the d orbitals can distort a crystal far more than it really does."], "caution": "Some of these results are doubtful; see the notes after them.", "structure": {"cell": {"a": 7.157, "b": 7.18, "c": 8.823, "alpha": 70.61, "beta": 71.27, "gamma": 71.92}, "sites": [["V", "2i", 0.1096, 0.1418, 0.036], ["V", "2i", 0.3679, 0.3871, 0.4585], ["P", "2i", 0.0401, 0.4567, 0.2532], ["P", "2i", 0.3237, 0.9503, 0.7115], ["P", "2i", 0.4578, 0.8336, 0.2093], ["O", "2i", 0.0108, 0.6415, 0.0988], ["O", "2i", 0.0519, 0.2661, 0.2058], ["O", "2i", 0.1399, 0.5172, 0.6029], ["O", "2i", 0.1471, 0.9666, 0.8713], ["O", "2i", 0.2361, 0.4542, 0.2852], ["O", "2i", 0.2555, 0.8973, 0.164], ["O", "2i", 0.2783, 0.125, 0.5677], ["O", "2i", 0.3657, 0.222, 0.9316], ["O", "2i", 0.3808, 0.7432, 0.6829], ["O", "2i", 0.4618, 0.6644, 0.3702], ["O", "2i", 0.4865, 0.0269, 0.2418]], "relaxed_in": "r²SCAN+U (U = 1 eV on V)", "starting_structure": "a calculated one from the Materials Project"}, "values": {"curie_temperature_K": null, "mean_field_temperature_K": null, "curie_weiss_temperature_K": 36, "model_keeps_the_order": false, "magnon_bandwidth_meV": null, "mean_spins_with_what_they_induce_μB": {"V1": 1.0, "V2": 2.0}, "chief_couplings": [{"pair": "V2–V2", "distance_Å": 3.21, "neighbours": 1, "J_meV": -6.1}, {"pair": "V2–V2", "distance_Å": 4.89, "neighbours": 1, "J_meV": 0.8}, {"pair": "V1–V1", "distance_Å": 3.24, "neighbours": 1, "J_meV": 0.6}, {"pair": "V1–V1", "distance_Å": 4.77, "neighbours": 1, "J_meV": 2.5}, {"pair": "V1–V2", "distance_Å": 4.74, "neighbours": 1, "J_meV": 9.1}, {"pair": "V1–V2", "distance_Å": 5.59, "neighbours": 1, "J_meV": 0.8}, {"pair": "V1–V2", "distance_Å": 5.61, "neighbours": 1, "J_meV": 0.8}, {"pair": "V1–V2", "distance_Å": 5.66, "neighbours": 1, "J_meV": 0.9}, {"pair": "V1–V2", "distance_Å": 5.75, "neighbours": 1, "J_meV": 1.0}, {"pair": "V1–V2", "distance_Å": 5.9, "neighbours": 1, "J_meV": 2.1}, {"pair": "V1–V2", "distance_Å": 6.01, "neighbours": 1, "J_meV": 1.3}]}, "ground_state": {"method": "r²SCAN+U", "program": "dft", "energy_above_hull_meV_per_atom": 8, "magnetic_order": "ferromagnetic", "kind_of_order_is_decided_in_this_method": false}, "notes_on_the_results": {"notes": ["They are fitted to E = −Σ J e·e over pairs of unit vectors, so a positive J favours parallel spins. There are 16 couplings, out to 6.3 Å, which take in those of longer bonds. Of the couplings, 5 are too small to tell from none, and taken as none. The fit misses the energies by 0.19 meV per spin, where those energies span 16 meV per spin. So large a misfit could hide weak couplings that matter, so the results are rough.", "All of one atom's couplings add up to: V1 +19.1, V2 +10.7 meV.", "Cooled in UppASD, the model ends in another collinear order, 2.2 meV per spin below this order. That gain is 22.7% of the cooled state's energy. In that state the V2–V2 pairs at 3.21 Å that are parallel in this order have a mean cosine of −1.00, and the V1–V2 pairs at 5.66 Å that are parallel in this order have a mean cosine of −1.00.", "In a classical Monte Carlo (UppASD) the cooled state orders at 41 K, against 75 K in mean field. Since that state isn't the collinear order that was calculated, neither of its temperatures is given as a value.", "With the same couplings, quantum spins that all had one S would have mean-field and Curie–Weiss temperatures (S + 1)/S times as large as these classical ones. But the model's moments differ in size, and if the real spins do too, no such factor holds.", "The remaining notes are on the crystal's structure and ground state.", "The crystal's relaxation began in space group C2/c with 32 atoms in the primitive cell, and didn't keep that symmetry.", "The magnetic order is undecided, since an order that lay near or below parallel spins in rougher runs has no final run on this structure."]}, "run_times": {"this_property": ["r²SCAN+U single point, 26 runs (spin-polarised): from 21 s (32 atoms, 48 k-points) to 61 s (64 atoms, 24 k-points) on 16 vCPUs (AMD EPYC), summing to 20 min.", "UppASD, classical Heisenberg Monte Carlo temperature scan with the model's ground state (4 spins and 18 couplings per cell, supercells of some thousands of spins): 35 s on 16 vCPUs (AMD EPYC).", "Together these used 5.5 vCPU-hours."]}}